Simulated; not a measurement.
{"title": "On bare wurtzite ZnO(10-10), PF₅ hands one F to one Zn atom, while the rest of it bonds to an O atom", "sort": "barrier of a ligand's transfer to an oxide", "process": "A model of a step in thermal atomic layer etching. Materials and reagents are varied systematically, so this pair needn't be a known or workable etch.", "equation": "O* + PF₅ → O–PF₄* + F*", "notation": "A star marks what is bound to the surface. Each gas is the one written molecule, though some would condense or form dimers, as those of Al and Ga do strongly.", "surface": "bare wurtzite ZnO(10-10). The reacting atom is one of the top Zn atoms, chosen for its low coordination. It starts with 3 O as neighbours. Only paths that hand the ligand to that atom were searched.", "series": [{"series": "On oxides, PF₅ hands one F to a metal atom, while the rest of it bonds to an O atom", "what_changes": "the surface", "here": "bare wurtzite ZnO(10-10)"}, {"series": "On bare wurtzite ZnO(10-10), a reagent hands one F to one Zn atom, while the rest of it bonds to an O atom", "what_changes": "the reagent", "here": "PF₅"}, {"series": "On bare wurtzite ZnO(10-10), MF₅ hands one F to one Zn atom, while the rest of it bonds to an O atom", "what_changes": "the central atom M", "here": "P"}], "method": {"slab": "The slab was cut from the bulk crystal, with 4 bilayers, of which the lowest 2 are held. Its back is bare and relaxed. For this record DFT relaxed all but the 64 held atoms of the slab's 128 (Zn₆₄O₆₄), in a periodic cell of 12.23 by 12.23 Å at 116° (1.34 nm²) that is 25 Å high.", "dft": "Plane-wave PAW DFT, with a cutoff of 570 eV (around which the plane waves fade out), the Γ point alone, Gaussian smearing of 0.02 eV and a dipole correction. Each gas is one molecule in a box, at the same cutoff. Structures were converged on r²SCAN+rVV10's own forces, to 0.03 eV/Å unless a doubt says otherwise, by our optimiser, in which a learned potential only chooses the next point. Each energy is then a single point with a search for lower electronic states, magnetic ones included. The values in HSE06-D3(BJ), rev-vdW-DF2, RPBE and ωB97M-V are such single points on r²SCAN+rVV10's structures, and not those methods' own minima or saddles. RPBE has no dispersion term, so can put a state that dispersion binds, as it does a large adsorbed molecule, far too high.", "search": "Paths were searched with the potential PET-MAD (PET-MAD-S 1.6, learned from r²SCAN without spin), with D3(BJ) added. From 40 choices of reacting atoms it relaxed 195 poses with the bonds half made, tried to climb from 24 of them to saddles, and drove the bonds from 20 other starts, and found 44 paths, repeats included. The choices were of these sorts: P goes to a bridging O of the same Zn atom; P goes to a bridging O that isn't bonded to that Zn atom. 4 of the lowest paths were then tried in DFT. The record gives one that runs downhill from the gas if there is one, and otherwise the lowest, preferring those without side reactions. Each saddle has a negative curvature in DFT, and was followed down on both sides. A lower path, or another reaction altogether, may exist. The chosen path began with the reagent's centre already on the anion, so DFT also sought the way there, by drawing that bond apart.", "zero_point_terms": "They are harmonic, from the vibrations of 14 atoms at and around the reacting bonds, with all the others held.", "warnings": "The optimiser's points go through the program's interface for dynamics, which can warn of a trajectory's energy whenever the search jumps to an unrelated structure. A real change of electronic state at a given structure shows against its single point, and is then listed as a doubt."}, "known_errors": ["This sort of step hasn't been checked against measurements on surfaces.", "A search with twice the effort and another seed led DFT to a highest saddle or a product over 0.1 eV lower in 8 of 28 repeated cases (by up to 1.19 eV), and to another sort of outcome in 3. On bare oxides alone, it found a lower one in 4 of 7. A finer k-mesh changed 14 cases' energies by 0.003 eV on average (0.4% of their mean size), and by at most 0.01.", "Molecules and crystals passed our check of the changes between like cases, against measured or tabulated enthalpies, which include the vibrations that these energies lack. r²SCAN+rVV10's mean errors, with their shares of the enthalpies' mean size, were 0.17 eV (5%) for 19 sublimations of halides, 0.10 eV (9%) for 13 gaseous dimers and adducts, 0.31 eV (33%) for 9 gas reactions that each exchange two to four F for Cl (half of it from InF₃ alone) and 0.33 eV (35%) for 4 reactions that form gaseous acetylacetonates. In the first two groups its values mostly lie above the enthalpies. On r²SCAN+rVV10's structures the four shares were 4, 8, 50 and 52% in HSE06-D3(BJ); 11, 10, 39 and 46% in rev-vdW-DF2; 43, 42, 41 and 53% in RPBE; 4, 5, 35 and 24% in ωB97M-V.", "Energies are electronic ones, extrapolated to no smearing, with no zero-point, thermal or entropy terms and no spin–orbit coupling. They hold for this slab and coverage, and the slab's size wasn't varied for this case.", "Products in which the halogen has also taken the site of one of the surface's O weren't sought, so the series leave out the few that turned up. "], "reacting_bonds": {"site_and_mechanism": "P goes to a bridging O that isn't bonded to that Zn atom", "bonds_to_form": ["F131–Zn115", "P129–O126"], "bonds_to_break": ["P129–F131"]}, "outcome": "One saddle was found on the path.", "values": [{"quantity": "barrier", "definition": "The energy of the saddle less that of the path's start.", "eV": {"r²SCAN+rVV10": 0.45, "HSE06-D3(BJ)": 0.53, "rev-vdW-DF2": 0.38, "RPBE": 0.27, "ωB97M-V": 0.48}, "agreement": "The slab's 4 methods with dispersion span 0.15 eV, or 33% of r²SCAN+rVV10's value.", "zero_point_term_to_add_eV": {"r²SCAN+rVV10": -0.03}}, {"quantity": "saddle's energy from the gas", "definition": "The energy of the saddle less that of the reactants apart. It's negative where the saddle lies below the gas's level.", "eV": {"r²SCAN+rVV10": -1.57, "HSE06-D3(BJ)": -1.45, "rev-vdW-DF2": -1.21, "RPBE": -0.34, "ωB97M-V": -1.66}, "agreement": "The slab's 4 methods with dispersion agree on the sign, and span 0.45 eV, or 29% of r²SCAN+rVV10's value. RPBE, without dispersion, has the same sign as r²SCAN+rVV10.", "zero_point_term_to_add_eV": {"r²SCAN+rVV10": 0.0}}, {"quantity": "reverse barrier", "definition": "The energy of the saddle less that of the path's end.", "eV": {"r²SCAN+rVV10": 0.35, "HSE06-D3(BJ)": 0.38, "rev-vdW-DF2": 0.35, "RPBE": 0.51, "ωB97M-V": 0.38}, "agreement": "The slab's 4 methods with dispersion span 0.03 eV, or 9% of r²SCAN+rVV10's value.", "zero_point_term_to_add_eV": {"r²SCAN+rVV10": 0.0}}, {"quantity": "adsorption energy", "definition": "The energy of the path's start less that of the reactants apart. It's negative where the gas binds. That state is a chemically bound adduct, with P129–O126 formed. Only places near the reacting sites were searched.", "eV": {"r²SCAN+rVV10": -2.02, "HSE06-D3(BJ)": -1.99, "rev-vdW-DF2": -1.59, "RPBE": -0.61, "ωB97M-V": -2.14}, "agreement": "The slab's 4 methods with dispersion agree on the sign, and span 0.55 eV, or 27% of r²SCAN+rVV10's value. RPBE, without dispersion, has the same sign as r²SCAN+rVV10.", "zero_point_term_to_add_eV": {"r²SCAN+rVV10": 0.03}}, {"quantity": "reaction energy", "definition": "The energy of the path's end less that of the reactants apart. It's negative where the step releases energy. The product is the minimum in which this path ends, and may not be the lowest.", "eV": {"r²SCAN+rVV10": -1.92, "HSE06-D3(BJ)": -1.83, "rev-vdW-DF2": -1.56, "RPBE": -0.85, "ωB97M-V": -2.04}, "agreement": "The slab's 4 methods with dispersion agree on the sign, and span 0.48 eV, or 25% of r²SCAN+rVV10's value. RPBE, without dispersion, has the same sign as r²SCAN+rVV10.", "zero_point_term_to_add_eV": {"r²SCAN+rVV10": 0.0}}], "rate_constants": {"about": "log₁₀ of rates in s⁻¹ over one saddle at one site, by harmonic transition-state theory. Each takes its method's energies, and r²SCAN+rVV10's quantum vibrations of the atoms that the zero-point terms cover, with those under 50 cm⁻¹ raised to that. The spread is that of the methods with dispersion. It isn't the whole error, since tunnelling, other paths, anharmonic motion and the other atoms' entropy are left out. None is given where a barrier is too low for the theory, or from a molecule that the method binds by under 3kT. They haven't been checked against measurements, and aren't rates of growth or etching.", "tables": [{"of": "From the path's start over the saddle. The molecule can desorb instead, so this doesn't rank gases by how readily they react.", "rates": [{"celsius": 150, "log10_per_second": {"r²SCAN+rVV10": 7.7, "HSE06-D3(BJ)": 6.8, "rev-vdW-DF2": 8.6, "RPBE": 9.9, "ωB97M-V": 7.4}, "spread_in_decades": 1.8}, {"celsius": 250, "log10_per_second": {"r²SCAN+rVV10": 8.8, "HSE06-D3(BJ)": 8.0, "rev-vdW-DF2": 9.4, "RPBE": 10.5, "ωB97M-V": 8.5}, "spread_in_decades": 1.4}, {"celsius": 350, "log10_per_second": {"r²SCAN+rVV10": 9.5, "HSE06-D3(BJ)": 8.8, "rev-vdW-DF2": 10.0, "RPBE": 10.9, "ωB97M-V": 9.3}, "spread_in_decades": 1.2}]}, {"of": "Backwards from the path's end over the saddle.", "rates": [{"celsius": 150, "log10_per_second": {"r²SCAN+rVV10": 8.0, "HSE06-D3(BJ)": 7.6, "rev-vdW-DF2": 7.9, "RPBE": 6.1, "ωB97M-V": 7.6}, "spread_in_decades": 0.4}, {"celsius": 250, "log10_per_second": {"r²SCAN+rVV10": 8.8, "HSE06-D3(BJ)": 8.5, "rev-vdW-DF2": 8.7, "RPBE": 7.2, "ωB97M-V": 8.4}, "spread_in_decades": 0.4}, {"celsius": 350, "log10_per_second": {"r²SCAN+rVV10": 9.3, "HSE06-D3(BJ)": 9.1, "rev-vdW-DF2": 9.3, "RPBE": 8.0, "ωB97M-V": 9.0}, "spread_in_decades": 0.3}]}]}, "notes": ["A separate search over sites and conformers found no product of this equation alone that lies more than 0.05 eV below this path's.", "The bond P129–O126 is already made at the path's start, so the reagent is chemically bound there. Any barrier on the way into that adduct is unknown."], "states": {"about": "All of these are r²SCAN+rVV10's, unless a key names another method. An atom's number is its place in the cell, and a bonded neighbour is any atom within about 1.3 times the sum of the covalent radii, which at a saddle can be a mere contact. Energies count from the surface before the step, with any arriving gas far away. An imaginary wavenumber is from DFT's curvature along a direction that the optimiser's model gave, so its size is a lower limit. A slab's gap and edges are those of the whole thin slab at its k-points, surface states and underside included, so they aren't the material's own. Where a molecule has no bound empty level, its LUMO is a state of its box. The dipole is the whole cell's, and is positive where its positive end is on top. A bond is called parted once it's over a fifth longer than at first, so its atoms can still be bonded neighbours.", "in_order": [{"state": "the surface before the step", "is": "a minimum", "bonded_neighbours_Å": {"Zn115": "O123 1.84, O107 1.91, O110 1.91", "O126": "Zn118 1.84, Zn102 1.91, Zn101 1.91"}, "bader_charges_e": {"Zn115": 1.25, "O126": -1.24}, "gap_eV": {"r²SCAN+rVV10": 1.26, "HSE06-D3(BJ)": 2.55}, "band_edges_from_the_vacuum_eV": {"r²SCAN+rVV10": {"highest_filled": -5.9, "lowest_empty": -4.64}, "HSE06-D3(BJ)": {"highest_filled": -6.71, "lowest_empty": -4.16}}, "dipole_e_Å": -0.02}, {"state": "the arriving gas", "is": "a molecule of PF₅", "lengths_Å": {"P129–F131": 1.54}, "bonded_neighbours_Å": {"P129": "F130 1.54, F131 1.54, F133 1.54, F134 1.58, F132 1.58", "F131": "P129 1.54"}, "bader_charges_e": {"P129": 4.03, "F131": -0.8}, "homo_lumo_gap_eV": {"r²SCAN+rVV10": 9.74, "HSE06-D3(BJ)": 10.92}}, {"state": "the path's start", "is": "a minimum", "energy_eV": -2.02, "lengths_Å": {"F131–Zn115": 3.02, "P129–O126": 1.71, "P129–F131": 1.68}, "bonded_neighbours_Å": {"Zn115": "O123 1.84, O110 1.91, O107 1.92", "O126": "P129 1.71, Zn101 2.01, Zn102 2.02, Zn118 2.02", "P129": "F130 1.57, F134 1.61, F133 1.62, F132 1.65, F131 1.68, O126 1.71", "F131": "P129 1.68, Zn118 2.25"}, "bader_charges_e": {"Zn115": 1.27, "O126": -1.41, "P129": 3.98, "F131": -0.82, "sum over the atoms from the gas": -0.15}, "gap_eV": {"r²SCAN+rVV10": 1.29, "HSE06-D3(BJ)": 2.59}, "dipole_e_Å": -0.55, "other_bonds_since_the_reactants": "Zn118–F131 formed"}, {"state": "the saddle", "is": "a saddle", "energy_eV": -1.57, "lengths_Å": {"F131–Zn115": 2.19, "P129–O126": 1.6, "P129–F131": 2.39}, "angles_deg": {"P129–F131–Zn115": 124, "F131–P129–O126": 77}, "imaginary_wavenumber_per_cm": 123, "bonded_neighbours_Å": {"Zn115": "O123 1.87, O110 1.95, O107 2.00, F131 2.19", "O126": "P129 1.60, Zn101 2.07, Zn102 2.08, Zn118 2.23", "P129": "F130 1.55, F133 1.56, F134 1.61, F132 1.63, O126 1.60", "F131": "Zn118 1.96, Zn115 2.19"}, "bader_charges_e": {"Zn115": 1.32, "O126": -1.47, "P129": 3.94, "F131": -0.75, "sum over the atoms from the gas": -0.09}, "gap_eV": {"r²SCAN+rVV10": 1.29, "HSE06-D3(BJ)": 2.59}, "dipole_e_Å": -0.35, "other_bonds_since_the_reactants": "Zn118–F131 formed, and Zn118–O126 parted"}, {"state": "the path's end", "is": "a minimum", "energy_eV": -1.92, "lengths_Å": {"F131–Zn115": 2.04, "P129–O126": 1.53, "P129–F131": 3.26}, "bonded_neighbours_Å": {"Zn115": "O123 1.90, O110 1.97, O107 2.02, F131 2.04", "O126": "P129 1.53, Zn101 2.10, Zn102 2.11", "P129": "F130 1.53, F133 1.55, F132 1.62, F134 1.70, O126 1.53", "F131": "Zn118 1.93, Zn115 2.04"}, "bader_charges_e": {"Zn115": 1.34, "O126": -1.51, "P129": 3.97, "F131": -0.75, "sum over the atoms from the gas": -0.04}, "gap_eV": {"r²SCAN+rVV10": 1.29, "HSE06-D3(BJ)": 2.59}, "dipole_e_Å": -0.22, "other_bonds_since_the_reactants": "Zn113–F134, Zn118–O127 and Zn118–F131 formed, and Zn118–O126 parted"}]}, "structures": {"about": "Positions in Å of the reacting groups and the atoms that hold them, with the vacuum along +z. The minima and saddles are r²SCAN+rVV10's. The slab is periodic in its plane, so two bonded atoms may be printed a cell apart.", "the path's start": "Zn101 -4.46 2.68 14.42; Zn102 -2.69 5.55 14.44; O107 -3.79 9.96 14.36; O110 -5.47 7.22 14.35; Zn113 -1.26 2.67 15.08; Zn115 -3.95 8.17 15.02; Zn118 -5.83 5.54 15.15; O123 -2.39 7.21 15.27; O126 -4.14 4.45 15.32; P129 -4.06 4.39 17.02; F130 -4.07 4.40 18.59; F131 -4.62 5.98 17.00; F132 -5.65 3.94 17.01; F133 -3.58 2.85 16.97; F134 -2.53 4.90 16.98", "the saddle": "Zn101 -4.49 2.69 14.39; Zn102 -2.68 5.55 14.40; O107 -3.80 9.83 14.46; O110 -5.50 7.25 14.21; Zn113 -1.19 2.64 15.01; Zn115 -4.04 8.00 15.25; Zn118 -5.98 5.72 15.28; O123 -2.36 7.18 15.27; O126 -4.13 4.46 15.41; P129 -4.03 4.35 17.00; F130 -4.11 4.91 18.45; F131 -4.88 6.56 16.67; F132 -5.64 4.11 17.08; F133 -3.69 2.85 17.26; F134 -2.49 4.81 16.96", "the path's end": "Zn101 -4.50 2.65 14.32; Zn102 -2.68 5.59 14.37; O107 -3.82 9.83 14.48; O110 -5.50 7.23 14.15; Zn113 -1.27 2.72 15.15; Zn115 -4.12 8.02 15.31; Zn118 -6.31 6.00 15.45; O123 -2.43 7.16 15.33; O126 -4.03 4.37 15.44; P129 -3.92 4.07 16.94; F130 -3.53 5.13 17.97; F131 -5.27 7.03 16.69; F132 -5.50 4.33 17.22; F133 -4.08 2.64 17.51; F134 -2.26 3.70 16.81"}, "doubts": ["Some of these results are doubtful; see the notes after them."], "notes_on_the_results": {"doubts": ["The scan of the way into the adduct rose to about the highest given state's energy or above, and the way in from beyond its end wasn't calculated. So a higher saddle further out isn't ruled out."]}, "run_times": ["search for a molecule's low forms with the learned potential OrbMol-v2 (6 atoms): 11 s on 8 vCPUs (Intel Xeon).", "search for the step's paths with the learned potential PET-MAD and D3(BJ) (134 atoms): 1,717 s on 16 vCPUs (Intel Xeon).", "r²SCAN+rVV10 relaxation, with the learned potential PET-MAD choosing the steps, 7 runs (128 to 134 atoms): 31 to 146 s each on 16 vCPUs (AMD EPYC, Intel Xeon).", "r²SCAN+rVV10 single point, with a search for lower electronic states, 10 runs (128 to 134 atoms): 55 to 281 s each on 16 vCPUs (AMD EPYC, AMD EPYC 9755, Intel Xeon, Intel Xeon 6975P-C, Intel Xeon Platinum 8488C).", "r²SCAN+rVV10 relaxation of a molecule in the DFT code, with the learned potential PET-MAD choosing the steps (6 atoms): 34 s on 8 vCPUs (Intel Xeon).", "r²SCAN+rVV10 single point of a molecule in the DFT code, with a search for lower electronic states (6 atoms): 23 s on 8 vCPUs (AMD EPYC 9755).", "r²SCAN+rVV10 search for saddles and their ends in the DFT code, with the learned potential PET-MAD choosing the steps, 2 runs (134 atoms): 417 to 684 s each on 16 vCPUs (AMD EPYC).", "search for the lowest product with the learned potential PET-MAD and D3(BJ) (134 atoms): 447 s on 16 vCPUs (AMD EPYC).", "rev-vdW-DF2 single point of a molecule in the DFT code, with a search for lower electronic states (6 atoms): 23 s on 8 vCPUs (AMD EPYC 9755).", "RPBE single point of a molecule in the DFT code, with a search for lower electronic states (6 atoms): 11 s on 8 vCPUs (AMD EPYC 9755).", "HSE06-D3(BJ) single point of a molecule in the DFT code, with a search for lower electronic states (6 atoms): 22 s on 8 vCPUs (Intel Xeon).", "ωB97M-V single point of a molecule in the DFT code, with a search for lower electronic states (6 atoms): 64 s on 8 vCPUs (AMD EPYC 9755).", "rev-vdW-DF2 single point, with a search for lower electronic states (128 atoms): 50 s on 16 vCPUs (AMD EPYC).", "RPBE single point, with a search for lower electronic states (128 atoms): 48 s on 16 vCPUs (AMD EPYC).", "HSE06-D3(BJ) single point, with a search for lower electronic states (128 atoms): 281 s on 16 vCPUs (AMD EPYC).", "ωB97M-V single point, with a search for lower electronic states (128 atoms): 1,165 s on 16 vCPUs (AMD EPYC).", "rev-vdW-DF2 single points on 3 structures in the DFT code, with a search for lower electronic states (134 atoms): 243 s on 16 vCPUs (Intel Xeon).", "RPBE single points on 3 structures in the DFT code, with a search for lower electronic states (134 atoms): 507 s on 16 vCPUs (Intel Xeon).", "HSE06-D3(BJ) single points on 3 structures in the DFT code, with a search for lower electronic states (134 atoms): 57 s on one H100.", "ωB97M-V single points on 3 structures in the DFT code, with a search for lower electronic states (134 atoms): 92 s on one H100.", "r²SCAN+rVV10 force constants by finite differences in the DFT code, 4 runs (128 to 134 atoms): 606 to 1,681 s each on 16 vCPUs (Intel Xeon).", "r²SCAN+rVV10 force constants by finite differences in the DFT code (6 atoms): 281 s on 8 vCPUs (AMD EPYC 9755)."]}